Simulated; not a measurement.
{"material": "amorphous Si₆₀B₃₂Al₈ oxynitride with 50% N", "family": "silicate glasses and oxynitrides", "design": {"base": "Si", "second": "Al", "second_percent": 8, "third": "B", "third_percent": 32, "fourth": null, "fourth_percent": 0, "nitrogen": 50}, "nominal_atomic_percent": {"Al": 3.28, "B": 13.11, "N": 29.51, "O": 29.51, "Si": 24.59}, "method": "One cell of this glass, which learned potentials quenched from the melt and DFT then relaxed. One cell's values scatter about the glass's. Springs kept the hot anions from pairing. So fast a quench leaves more disorder than a real glass has, and the composition may really crystallise or unmix. VASP then calculated the cells in r²SCAN+rVV10 at one k-point, without spin. A learned potential proposes how the ions follow a strain or a field, and directions in which it slides are pinned. That can leave one cell's modulus a fifth too high. The moduli are Voigt's averages, an upper bound. Neighbours are counted within 1.32 times the cation's usual distance to its three nearest anions, and their means are over the cations. The mean bond length averages each kind of bond's median. The formation energy is from the elements' crystals and molecules, with no correction. The electrons' responses are plain r²SCAN's. The spectrum is of independent electrons on a finer mesh, with the empty bands raised by HSE06's shift. Tauc's line is fitted where α is 30,000 to 200,000 per cm, and no gap is given where it ends well below the cells' lowest transitions. The index is at 633 nm, from ε∞ in a finite field, with that spectrum's dispersion.", "check_against_measurements": {"summary": "Against measurements on dense films and bulk glasses of oxides and oxynitrides, this method's mean error, and its root-mean-square error in a change, were: density 1% low and 5% (45 cases); Young's modulus 18% low and 21% (29 cases); index 1% high and 3% (34 cases); dielectric constant κ 3% low and 37% (76 cases); Tauc gap 13% low and 23% (31 cases, and 1 with no value). Over amorphous materials of all sorts, they were 1% high and 2% for 50 bond lengths, and 1% high and 13% for 53 coordination numbers. No formation energy or thermal conductivity was compared.", "properties": {"density": {"bar": "met", "least_change_taken_as_resolved": "12%"}, "Young's modulus": {"bar": "missed, with an error in a change of 21% (23% among films), against a bar of 11% and 64% for predicting no change", "least_change_taken_as_resolved": "26%"}, "refractive index": {"bar": "missed, with an error in a change of 4.1% among films, against a bar of 3.5% and 19% for predicting no change", "least_change_taken_as_resolved": "7%"}, "dielectric constant κ": {"bar": "missed, with an error in a change of 37% (45% among films), against a bar of 15% and 90% for predicting no change", "least_change_taken_as_resolved": "57%"}, "Tauc gap": {"bar": "missed, with an error in a change of 23%, against a bar of 9% and 39% for predicting no change", "least_change_taken_as_resolved": "26%"}, "mean bond length": {"bar": "missed, with an error in a change of 2.7% among films, against a bar of 2% and 22% for predicting no change", "least_change_taken_as_resolved": "4%"}, "mean coordination number": {"bar": "missed, with an error in a change of 13% (15% among films), against a bar of 10% and 69% for predicting no change", "least_change_taken_as_resolved": "17%"}}}, "caution": "Some of these results are doubtful; see the notes after them.", "atoms_in_the_cell": {"Al": 3, "B": 14, "N": 29, "O": 30, "Si": 24}, "density_g_per_cm3": 2.356, "youngs_modulus_gpa": 117.399, "mean_coordination": 3.61, "mean_bond_length_angstrom": 1.618, "formation_energy_ev_per_atom": -1.835, "static_dielectric_constant": 5.139, "refractive_index": 1.7, "tauc_gap_ev": 4.867, "bulk_modulus_gpa": 81.186, "shear_modulus_gpa": 46.624, "electronic_dielectric_constant": 2.827, "hse06_gap_between_levels_at_gamma_ev": 4.272, "failures": [], "structure_from_the_learned_potential": {"cubic_cell_side_angstrom": 10.808, "positions_angstrom": {"Al": [[8.228, 9.589, 5.461], [7.197, 1.394, 6.837], [5.703, 6.263, 2.63]], "B": [[0.382, 7.429, 4.214], [1.148, 3.784, 2.453], [4.501, 8.257, 3.655], [8.076, 8.592, 8.12], [9.755, 0.723, 5.948], [5.539, 0.12, 4.941], [1.037, 7.588, 2.351], [6.794, 7.836, 10.012], [5.498, 1.6, 3.157], [1.582, 4.834, 6.214], [7.232, 2.452, 1.33], [1.412, 5.162, 8.957], [0.253, 3.856, 7.174], [4.314, 10.633, 2.567]], "N": [[6.717, 2.909, 7.889], [5.476, 0.171, 3.418], [4.803, 7.881, 2.346], [10.565, 7.902, 3.056], [1.202, 4.883, 7.593], [3.093, 8.433, 10.392], [0.224, 5.329, 9.775], [0.123, 8.826, 10.364], [4.41, 2.369, 3.696], [8.201, 4.577, 9.827], [10.076, 10.171, 5.759], [10.11, 3.336, 8.118], [4.304, 5.36, 3.4], [2.269, 4.025, 3.287], [1.877, 8.736, 1.893], [5.471, 8.236, 10.344], [7.993, 7.321, 10.783], [4.273, 8.496, 4.907], [0.0, 10.662, 2.862], [6.505, 5.298, 1.203], [8.227, 8.212, 6.725], [8.923, 1.084, 7.084], [6.752, 0.074, 5.69], [9.466, 5.189, 1.358], [2.981, 0.131, 3.059], [10.79, 3.233, 3.03], [0.611, 3.828, 5.772], [8.902, 9.319, 9.074], [4.203, 0.332, 5.605]], "O": [[4.272, 3.634, 1.284], [4.465, 10.227, 1.264], [10.0, 1.722, 5.046], [6.963, 8.006, 8.672], [6.527, 4.042, 5.425], [8.272, 3.972, 3.572], [4.221, 6.811, 8.348], [1.592, 6.742, 3.542], [8.374, 9.354, 3.759], [4.54, 4.46, 7.322], [6.515, 2.814, 0.071], [6.437, 2.161, 2.34], [4.014, 9.244, 7.723], [2.043, 9.649, 5.835], [0.625, 8.987, 7.799], [1.821, 1.751, 4.776], [9.366, 6.09, 7.928], [0.369, 7.66, 5.524], [10.778, 0.569, 8.952], [8.549, 2.643, 1.395], [8.698, 5.676, 5.514], [1.171, 4.192, 1.146], [8.51, 1.847, 9.599], [6.917, 6.269, 3.828], [1.011, 6.804, 1.047], [5.139, 4.676, 9.765], [2.518, 5.557, 5.575], [6.863, 5.718, 7.324], [8.975, 9.408, 1.27], [2.678, 5.108, 9.466]], "Si": [[4.428, 8.654, 0.833], [9.659, 1.68, 8.447], [2.726, 5.548, 3.968], [3.28, 1.188, 4.413], [0.523, 9.181, 6.187], [5.497, 4.206, 0.431], [9.637, 9.424, 2.79], [9.298, 3.747, 2.373], [9.171, 8.636, 10.685], [4.208, 8.263, 9.043], [4.092, 5.256, 8.667], [6.148, 4.295, 6.994], [10.57, 9.734, 8.926], [7.47, 3.075, 9.417], [0.436, 2.611, 4.598], [7.565, 5.023, 4.56], [8.014, 5.653, 0.427], [0.208, 5.369, 0.633], [8.239, 6.513, 6.831], [1.562, 8.333, 0.256], [9.628, 4.834, 8.898], [3.658, 9.552, 6.103], [3.91, 3.779, 2.882], [1.518, 10.23, 2.615]]}}, "structure_relaxed_by_dft": {"cubic_cell_side_angstrom": 10.811, "positions_angstrom": {"Al": [[8.229, 9.586, 5.468], [7.188, 1.402, 6.831], [5.716, 6.263, 2.646]], "B": [[0.371, 7.428, 4.219], [1.156, 3.783, 2.455], [4.505, 8.256, 3.657], [8.074, 8.606, 8.111], [9.76, 0.721, 5.946], [5.548, 0.11, 4.932], [1.037, 7.586, 2.356], [6.8, 7.838, 10.013], [5.518, 1.605, 3.159], [1.569, 4.859, 6.216], [7.241, 2.458, 1.33], [1.391, 5.19, 8.945], [0.216, 3.901, 7.159], [4.318, 10.634, 2.567]], "N": [[6.717, 2.912, 7.893], [5.498, 0.171, 3.402], [4.809, 7.874, 2.347], [10.565, 7.881, 3.053], [1.145, 4.961, 7.578], [3.094, 8.42, 10.397], [0.214, 5.349, 9.783], [0.126, 8.839, 10.362], [4.419, 2.366, 3.703], [8.206, 4.571, 9.85], [10.08, 10.17, 5.778], [10.105, 3.355, 8.119], [4.316, 5.36, 3.407], [2.275, 4.022, 3.291], [1.872, 8.738, 1.898], [5.475, 8.234, 10.355], [8.008, 7.32, 10.77], [4.278, 8.478, 4.914], [0.001, 10.651, 2.864], [6.509, 5.3, 1.213], [8.219, 8.214, 6.721], [8.92, 1.104, 7.068], [6.76, 0.063, 5.687], [9.478, 5.194, 1.37], [2.986, 0.142, 3.059], [10.801, 3.233, 3.03], [0.606, 3.844, 5.769], [8.914, 9.322, 9.061], [4.21, 0.315, 5.594]], "O": [[4.277, 3.631, 1.29], [4.453, 10.225, 1.259], [10.016, 1.714, 5.042], [6.962, 8.033, 8.677], [6.534, 4.031, 5.431], [8.279, 3.972, 3.575], [4.233, 6.803, 8.355], [1.595, 6.73, 3.537], [8.392, 9.322, 3.774], [4.531, 4.443, 7.325], [6.519, 2.821, 0.067], [6.431, 2.185, 2.33], [4.016, 9.231, 7.721], [2.047, 9.648, 5.826], [0.639, 8.981, 7.802], [1.825, 1.75, 4.792], [9.339, 6.117, 7.957], [0.363, 7.661, 5.526], [10.784, 0.579, 8.92], [8.56, 2.646, 1.398], [8.704, 5.661, 5.541], [1.185, 4.189, 1.145], [8.506, 1.839, 9.591], [6.928, 6.267, 3.847], [1.011, 6.805, 1.037], [5.131, 4.675, 9.775], [2.522, 5.567, 5.579], [6.847, 5.717, 7.333], [8.984, 9.398, 1.269], [2.663, 5.101, 9.443]], "Si": [[4.43, 8.648, 0.841], [9.657, 1.693, 8.433], [2.736, 5.549, 3.974], [3.282, 1.19, 4.422], [0.528, 9.181, 6.19], [5.501, 4.21, 0.438], [9.644, 9.408, 2.791], [9.309, 3.75, 2.377], [9.178, 8.645, 10.676], [4.214, 8.256, 9.047], [4.087, 5.247, 8.669], [6.143, 4.29, 7.001], [10.58, 9.742, 8.917], [7.473, 3.079, 9.42], [0.442, 2.619, 4.606], [7.576, 5.015, 4.575], [8.02, 5.659, 0.441], [0.215, 5.364, 0.635], [8.224, 6.52, 6.841], [1.561, 8.333, 0.26], [9.623, 4.851, 8.91], [3.661, 9.547, 6.101], [3.919, 3.78, 2.892], [1.526, 10.235, 2.628]]}}, "notes_on_the_results": {"known_limit": "Over the 6 cells of amorphous Si₆₀B₃₂Al₈ oxynitride with 50% N, 11 of the 79 B atoms have only two neighbours. The learned potential's fast quench often leaves such atoms, so boron's coordination here, and the properties that depend on it, needn't be a real glass's. "}, "run_times": ["melt and quench on the learned potential PET-MAD-S 1.6 (with VASP's single points, to correct its pressure), 6 runs (100 atoms): 7,061 to 8,335 s each on 4 vCPUs (AMD EPYC).", "r²SCAN+rVV10 relaxation in VASP, 6 runs (100 atoms): 189 to 403 s each on 16 vCPUs (AMD EPYC, Intel Xeon).", "r²SCAN response to a field in VASP, 3 runs (100 atoms): 613 to 1,052 s each on 16 vCPUs (AMD EPYC, Intel Xeon).", "r²SCAN+rVV10 force constants in VASP, 3 runs (100 atoms): 433 to 782 s each on 16 vCPUs (AMD EPYC, Intel Xeon).", "r²SCAN+rVV10 elastic constants in VASP, 5 runs (100 atoms): 484 to 852 s each on 16 vCPUs (AMD EPYC).", "HSE06 levels in VASP, 4 runs (100 atoms): 88 to 829 s each on 16 vCPUs (AMD EPYC, Intel Xeon).", "r²SCAN optical spectrum in VASP, 4 runs (100 atoms): 343 to 610 s each on 16 vCPUs (AMD EPYC).", "r²SCAN response to a field in VASP, with no result: 75 s on 16 vCPUs (AMD EPYC).", "r²SCAN response to a field in VASP (again, by damped steps, as the Born charges had missed their sum rule) (100 atoms): 1,534 s on 16 vCPUs (AMD EPYC).", "r²SCAN+rVV10 elastic constants in VASP, with no result: 1,385 s on 16 vCPUs (Intel Xeon)."]}